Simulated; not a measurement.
{"stack_from_the_bottom_up": "MoSi2(110) | about 5 Å of melt-quenched TiN | MoSi2(110)", "subject": "The electrical resistance and the adhesion of a thin melt-quenched film between two conductors, as at the floor of a via in a chip's wiring.", "series": ["Conductors on both sides of about 5 Å of melt-quenched TiN (what changes is the conductor)", "Films of melt-quenched TiN between two crystals of MoSi2(110) (what changes is the film's thickness)"], "method": {"structure": "Plane-wave PAW r²SCAN in our DFT code, at 0 K, with a smooth cutoff centred on 510 eV and no spin–orbit coupling. The slab has 190 atoms and 89 Å², with vacuum beyond it and a dipole correction. Its crystals share one plane lattice, at which each bulk was relaxed along the normal. Each lead's outer planes keep that bulk's spacing, and the upper ones move as one block. The rest was relaxed with 10 k-points in the plane and 0.2 eV of Gaussian smearing, without spin.", "search": "The film's atoms were placed at random and heated to 4750 K between frozen leads, at a chosen density, on the learned potential PET-MAD-XS. It was cooled at once or within up to 7 ps (with every mass set to 40 u), and then briefly warmed to 700 K with the leads and its thickness free. Of 45 such quenches, PET-MAD picked the lowest that kept both leads whole and were nowhere much ordered, or else the least ordered. r²SCAN relaxed 3, which can order one further, and its lowest is given. So they're small samples of a very fast quench, chosen against order, and neither the film's lowest form nor a deposited film.", "resistance": "Landauer transmission at zero bias between two semi-infinite perfect crystals, from plane-wave PAW DFT in our DFT code, in r²SCAN, PBEsol and LAK (the meta-GGA of Lebeda, Aschebrock and Kümmel), all on one structure. The junction's potential comes from a slab of 340 atoms, with about 15 Å or more of each crystal, k-points that span 38 Å or more, a Gaussian smearing of 0.1 eV and no search for lower electronic states. Each crystal's potential comes from a bulk run of its own. The plane waves fade out smoothly around 510 eV in r²SCAN, 480 eV in PBEsol and 570 eV in LAK. The conductance per area, G, is averaged over the electrons' energies at 300 K, with the atoms at rest, and is summed over 58 inequivalent k-points in r²SCAN, on a fixed mesh of 14×8. With G₁ and G₂ the perfect crystals' ballistic conductances, the specific resistance is 1/G − (1/G₁ + 1/G₂)/2, a formula that takes the arriving electrons' directions to be randomised. 1 fΩ m² is 10⁻¹⁵ Ω m².", "adhesion": "The stack is parted at the weakest rigid cut that was found, which may run through the film, along one of its faces or just inside a lead. The rigid work of separation leaves each half's atoms as they were. The potentials ranked 75 partings, and r²SCAN their best 2. The relaxed work is the same cut's, and is lowered by any energy that the quenched film frees by rearranging, so that cut or another may relax to much less. The whole film is also parted rigidly from each lead, which strips off any of its light atoms that have bonded to that lead, and can leave one with no neighbour. Each half keeps the stack's plane lattice, and for the relaxed work was shaken and relaxed by r²SCAN, with no search for reconstructions. The energies are single points with 20 k-points and 0.15 eV of smearing, extrapolated to none, each with a search for lower electronic states, which tries other magnetic orders in r²SCAN only. PBEsol and RPBE use r²SCAN's structures, scaled evenly to their own mean volume of the two leads."}, "checks_and_errors": {"resistance": "This method missed its lab check. On sharp joins of 27 pairs of elemental metals, the main method differed from the resistances measured in cold, mostly sputtered multilayers by a factor of 1.8 on average, with 16 too high, and several off by over threefold. A magnet counted by a quarter of the sum of its two spins' resistances. Without the 4 pairs that mix most in those samples the mean factor was 1.6. Where two pairs' measurements differ by over 75%, it ordered them rightly 83% of the time. Through a layer of h-BN it was many orders of magnitude under the one measurement, whose transferred sheet may not have been in clean contact. We found no usable measurement for a conducting liner, a residue or a compound's join. As a second code, SIESTA with TBtrans repeated 88 of our smaller junctions in PBEsol, on the same structures and by the same formula. Of those, 53 had a liner or residue, and 81 were drawn at random. It gave no result on 2 more. It hadn't finished 2 more. Our DFT code's whole resistance differed from SIESTA's by a median 1.9%, and by at most 17%.", "adhesion": "Works of adhesion missed our lab check, on 12 similar pairs, nearly all with Cu. Clean cells at 0 K differed from the measurements, most of which were made hot, by 99% of their size on average (10 too high).", "our_tests_of_these_stacks": "In 12 stacks without a quenched film, longer leads with refined k-points moved the resistance by under 4%, but by 9% through graphene, and in eight denser k-points moved the work by under 1%. The other samples show how much the arrangement matters. No wider repeat or slower quench was tried.", "limits": "Each sample is one small periodic patch, whose atoms are at rest. Semilocal functionals can make an oxide or a nitride conduct too well."}, "layers_in_r²SCAN": {"lower MoSi2": {"crystal": "C11b", "surface_cells": 5, "principal_strains_in_the_plane_percent": [0.0, 0.0], "strain_along_the_normal_percent": 0.0}, "TiN": {"atoms": {"Ti": 20, "N": 20}, "atoms_per_nm2": 45.2, "range_of_their_heights_A": 4.47}, "upper MoSi2": {"crystal": "C11b", "surface_cells": 5, "principal_strains_in_the_plane_percent": [0.0, 0.0], "strain_along_the_normal_percent": 0.0, "least_angle_between_its_closest_rows_and_those_of_the_crystal_below_deg": 0}}, "resistance": {"by_method": {"r²SCAN": {"specific_resistance_fOhm_m2": 21.0, "conductance_per_fOhm_m2": 0.03358, "perfect_crystal's_ballistic_conductance_per_fOhm_m2": 0.114, "percent_of_channels_reflected": 70.6, "change_in_the_resistance_on_every_other_k_point_percent": 0.6}, "PBEsol": {"specific_resistance_fOhm_m2": 17.6, "conductance_per_fOhm_m2": 0.03878, "perfect_crystal's_ballistic_conductance_per_fOhm_m2": 0.122, "percent_of_channels_reflected": 68.3, "change_in_the_resistance_on_every_other_k_point_percent": 1.8}, "LAK": {"specific_resistance_fOhm_m2": 23.2, "conductance_per_fOhm_m2": 0.03056, "perfect_crystal's_ballistic_conductance_per_fOhm_m2": 0.105, "percent_of_channels_reflected": 70.9, "change_in_the_resistance_on_every_other_k_point_percent": -3.2}}, "range_across_methods_as_percent_of_their_mean": 27.1, "what_it_adds_to_a_via_of_10_by_10_nm_in_r²SCAN_ohm": 210}, "adhesion": {"the weakest cut": {"rigid_work_of_separation_J_m2": {"r²SCAN": 3.0, "PBEsol": 3.29, "RPBE": 2.44}, "relaxed_work_of_separation_J_m2": {"r²SCAN": 2.19, "PBEsol": 2.41, "RPBE": 1.64}, "where": "The cut leaves 20 Ti + 19 N of the film below it and 1 N above.", "work_functions_of_the_relaxed_faces_in_r²SCAN_eV": {"lower half": 3.32, "upper half": 4.46}}, "lower MoSi2 | TiN": {"rigid_work_of_parting_the_whole_film_from_that_lead_J_m2": {"r²SCAN": 3.38, "PBEsol": 3.63, "RPBE": 2.85}}, "TiN | upper MoSi2": {"rigid_work_of_parting_the_whole_film_from_that_lead_J_m2": {"r²SCAN": 3.28, "PBEsol": 3.57, "RPBE": 2.68}}}, "other_samples": [{"r²SCAN_energy_over_the_given_form_J_m2": 0.121, "r²SCAN_specific_resistance_fOhm_m2": 15.5, "doubts": ["Some of these results are doubtful; see the notes after them."], "r²SCAN_rigid_work_of_separation_J_m2": 3.01, "r²SCAN_relaxed_work_of_separation_J_m2": 2.05, "notes": ["The film is disordered, apart from any layering.", "The cut parts the whole film cleanly from the upper lead.", "As the halves relaxed, 3 of the film's 40 atoms moved by over 0.5 Å, and the furthest went 0.9 Å."], "notes_on_the_results": {"doubts": ["In r²SCAN: a crystal has few channels. "]}}, {"r²SCAN_energy_over_the_given_form_J_m2": 0.205, "r²SCAN_specific_resistance_fOhm_m2": 22.9, "spin": "Unlike the given form's, its transmission has moments of up to 0.3 μB.", "doubts": ["Some of these results are doubtful; see the notes after them."], "r²SCAN_rigid_work_of_separation_J_m2": 2.85, "r²SCAN_relaxed_work_of_separation_J_m2": 1.97, "notes": ["The film is disordered, apart from any layering.", "The cut parts the whole film cleanly from the lower lead.", "As the halves relaxed, 3 of the film's 40 atoms moved by over 0.5 Å, and the furthest went 0.7 Å."], "notes_on_the_results": {"doubts": ["In r²SCAN: a crystal has few channels. "]}}], "with_copper_for_comparison": {"Cu(111) | about 5 Å of melt-quenched TiN | Cu(111)": {"specific_resistance_fOhm_m2": {"r²SCAN": 2.39, "PBEsol": 2.23, "LAK": 2.48}, "rigid_work_of_separation_J_m2": {"r²SCAN": 1.71, "PBEsol": 1.89, "RPBE": 1.11}, "notes": ["The cut parts the whole film cleanly from the upper lead."]}}, "bonds_and_charges_in_r²SCAN": {"TiN": {"its_atoms": {"Ti": {"atoms": 20, "mean_bader_charge_e": 1.7}, "N": {"atoms": 20, "mean_bader_charge_e": -1.7}}, "their_neighbours": {"N-N": {"shortest_A": 2.53}, "N-Si": {"shortest_A": 1.82, "within_2.18_A": {"for_each_atom": 0.2, "mean_A": 1.88}}, "N-Ti": {"shortest_A": 1.91, "within_2.59_A": {"for_each_atom": 4.3, "mean_A": 2.09}}, "N-Mo": {"shortest_A": 2.06, "within_2.59_A": {"for_each_atom": 0.5, "mean_A": 2.22}}, "Ti-N": {"shortest_A": 1.91, "within_2.59_A": {"for_each_atom": 4.3, "mean_A": 2.09}}, "Ti-Si": {"shortest_A": 2.44, "within_3.07_A": {"for_each_atom": 1.2, "mean_A": 2.63}}, "Ti-Ti": {"shortest_A": 2.54, "within_3.48_A": {"for_each_atom": 7.1, "mean_A": 3.04}}, "Ti-Mo": {"shortest_A": 2.72, "within_3.48_A": {"for_each_atom": 1.4, "mean_A": 3.12}}}, "the_leads'_atoms_that_it_touches_beyond_that_range": {"Si": {"atoms": 19, "mean_bader_charge_e": -0.15}, "Mo": {"atoms": 10, "mean_bader_charge_e": 0.32}}}, "the leads' deeper relaxed planes": {"lower MoSi2": {"Si": {"atoms": 20, "mean_bader_charge_e": -0.08}, "Mo": {"atoms": 10, "mean_bader_charge_e": 0.16}}, "upper MoSi2": {"Mo": {"atoms": 10, "mean_bader_charge_e": 0.16}, "Si": {"atoms": 20, "mean_bader_charge_e": -0.08}}}, "net_bader_charge_e_per_nm2": {"lower MoSi2": -1.5, "TiN": 0.1, "upper MoSi2": 1.4}}, "notes": ["The film is disordered, apart from any layering: in its most ordered slice of 16 heavy atoms, the strongest Bragg peak off the normal has 0.75 of a lattice's amplitude, against 0.66 for random places.", "Of its 20 N atoms, the lower lead bonds to 4 and the upper to 6. So its formula is only what was put in, and its own metal has less N to itself than in bulk TiN.", "As the halves relaxed, 1 of the film's 40 atoms moved by over 0.5 Å, and the furthest went 0.5 Å.", "In r²SCAN, PBEsol and LAK: a crystal has few channels. ", "r²SCAN found moments of up to 1.1 μB in the rigid lower half, counting the slab's far faces.", "PBEsol found moments of up to 0.5 μB in the rigid lower half, counting the slab's far faces.", "RPBE found moments of up to 0.8 μB in the rigid lower half, counting the slab's far faces."], "structure": {"about": "The relaxed slab. Its first 30 atoms and its next 30 are perfect crystal, which the lower and the upper lead continue.", "cell_A": [[7.8366, 0.0, 0.0], [-3.8877, 11.2934, 0.0], [0.0, 0.0, 39.0]], "atoms_A": [["Si", 1.32, 2.245, 8.764], ["Si", 5.244, 4.504, 8.764], ["Si", 1.332, 6.763, 8.764], ["Si", -2.58, 9.021, 8.764], ["Si", 1.344, 11.28, 8.764], ["Si", 2.617, 4.531, 8.764], ["Si", -1.295, 6.789, 8.764], ["Si", 2.629, 9.048, 8.764], ["Si", 2.605, 0.013, 8.764], ["Si", 6.529, 2.272, 8.764], ["Mo", 0.012, 4.517, 8.764], ["Mo", 3.937, 6.776, 8.764], ["Mo", 0.025, 9.035, 8.764], ["Mo", 0.0, 0.0, 8.764], ["Mo", 3.924, 2.259, 8.764], ["Si", 3.282, 3.375, 6.5], ["Si", -0.63, 5.633, 6.5], ["Si", 3.294, 7.892, 6.5], ["Si", -0.618, 10.151, 6.5], ["Si", 7.194, 1.116, 6.5], ["Si", 4.579, 5.66, 6.5], ["Si", 0.667, 7.919, 6.5], ["Si", -3.245, 10.177, 6.5], ["Si", 4.567, 1.143, 6.5], ["Si", 0.655, 3.401, 6.5], ["Mo", 1.974, 5.647, 6.5], ["Mo", -1.938, 7.905, 6.5], ["Mo", 1.987, 10.164, 6.5], ["Mo", 1.962, 1.129, 6.5], ["Mo", 5.887, 3.388, 6.5], ["Mo", 3.678, 2.477, 29.755], ["Mo", -0.234, 4.735, 29.755], ["Mo", 3.69, 6.994, 29.755], ["Mo", -0.222, 9.253, 29.755], ["Mo", 7.59, 0.218, 29.755], ["Si", 6.283, 2.49, 29.755], ["Si", 2.371, 4.749, 29.755], ["Si", -1.542, 7.007, 29.755], ["Si", 2.383, 9.266, 29.755], ["Si", 2.358, 0.231, 29.755], ["Si", 4.986, 0.205, 29.755], ["Si", 1.074, 2.463, 29.755], ["Si", 4.998, 4.722, 29.755], ["Si", 1.086, 6.981, 29.755], ["Si", -2.826, 9.239, 29.755], ["Mo", 1.716, 1.347, 32.019], ["Mo", 5.64, 3.606, 32.019], ["Mo", 1.728, 5.865, 32.019], ["Mo", -2.184, 8.123, 32.019], ["Mo", 1.74, 10.382, 32.019], ["Si", 4.32, 1.361, 32.019], ["Si", 0.408, 3.619, 32.019], ["Si", 4.333, 5.878, 32.019], ["Si", 0.421, 8.137, 32.019], ["Si", -3.492, 10.395, 32.019], ["Si", -0.864, 10.369, 32.019], ["Si", 6.948, 1.334, 32.019], ["Si", 3.036, 3.593, 32.019], ["Si", -0.876, 5.851, 32.019], ["Si", 3.048, 8.11, 32.019], ["Si", -0.615, 10.1, 15.563], ["Si", 7.27, 1.151, 15.424], ["Si", 3.308, 3.388, 15.553], ["Si", -0.634, 5.647, 15.717], ["Si", 3.233, 7.822, 15.607], ["Si", 4.657, 1.198, 15.367], ["Si", 0.583, 3.34, 15.641], ["Si", 4.616, 5.698, 15.407], ["Si", 0.676, 7.936, 15.512], ["Si", -3.292, 10.108, 15.513], ["Mo", 1.989, 1.102, 15.54], ["Mo", 5.905, 3.403, 15.539], ["Mo", 1.961, 5.635, 15.579], ["Mo", -1.935, 7.903, 15.47], ["Mo", 1.968, 10.21, 15.572], ["Si", 1.348, 11.276, 13.262], ["Si", 1.315, 2.261, 13.316], ["Si", 5.257, 4.509, 13.284], ["Si", 1.329, 6.741, 13.328], ["Si", -2.591, 9.019, 13.296], ["Si", 6.531, 2.284, 13.281], ["Si", 2.605, 4.526, 13.348], ["Si", -1.276, 6.782, 13.303], ["Si", 2.628, 9.026, 13.322], ["Si", 2.612, -0.002, 13.3], ["Mo", 3.913, 2.27, 13.27], ["Mo", 0.011, 4.504, 13.298], ["Mo", 3.924, 6.776, 13.282], ["Mo", 0.033, 9.045, 13.291], ["Mo", -3.888, 11.28, 13.283], ["Si", 7.195, 1.119, 11.017], ["Si", 3.274, 3.385, 11.016], ["Si", -0.627, 5.631, 11.033], ["Si", 3.291, 7.895, 11.021], ["Si", -0.62, 10.15, 11.021], ["Si", 0.656, 3.406, 11.045], ["Si", 4.577, 5.659, 11.031], ["Si", 0.67, 7.913, 11.033], ["Si", -3.241, 10.171, 11.017], ["Si", 4.563, 1.141, 11.016], ["Mo", 5.884, 3.387, 11.021], ["Mo", 1.974, 5.65, 11.026], ["Mo", -1.935, 7.902, 11.028], ["Mo", 1.99, 10.164, 11.021], ["Mo", 1.96, 1.129, 11.026], ["Mo", 1.631, 5.826, 22.898], ["Mo", -2.133, 8.142, 23.15], ["Mo", 1.787, 10.244, 22.935], ["Mo", 1.726, 1.356, 22.927], ["Mo", 5.664, 3.68, 22.915], ["Si", 4.372, 5.937, 22.922], ["Si", 0.349, 8.068, 23.077], ["Si", -3.426, 10.397, 22.798], ["Si", 4.311, 1.412, 23.0], ["Si", 0.455, 3.609, 22.973], ["Si", 3.087, 3.637, 22.903], ["Si", -0.923, 5.884, 23.193], ["Si", 3.216, 8.162, 23.065], ["Si", -0.863, 10.308, 22.83], ["Si", 6.771, 1.258, 23.062], ["Mo", -0.228, 4.71, 25.258], ["Mo", 3.666, 6.972, 25.246], ["Mo", -0.206, 9.266, 25.24], ["Mo", 7.59, 0.221, 25.197], ["Mo", 3.697, 2.495, 25.203], ["Si", 2.375, 4.74, 25.189], ["Si", -1.549, 7.018, 25.309], ["Si", 2.379, 9.261, 25.249], ["Si", 2.369, 0.238, 25.158], ["Si", 6.29, 2.504, 25.205], ["Si", 1.085, 2.456, 25.174], ["Si", 4.993, 4.726, 25.232], ["Si", 1.09, 6.966, 25.232], ["Si", -2.829, 9.281, 25.26], ["Si", 4.984, 0.194, 25.182], ["Mo", 5.642, 3.603, 27.487], ["Mo", 1.726, 5.862, 27.498], ["Mo", -2.191, 8.129, 27.503], ["Mo", 1.745, 10.388, 27.493], ["Mo", 1.718, 1.347, 27.478], ["Si", 0.419, 3.606, 27.504], ["Si", 4.329, 5.868, 27.508], ["Si", 0.421, 8.139, 27.492], ["Si", -3.493, 10.402, 27.501], ["Si", 4.325, 1.36, 27.478], ["Si", 6.951, 1.333, 27.472], ["Si", 3.033, 3.594, 27.487], ["Si", -0.873, 5.846, 27.511], ["Si", 3.044, 8.113, 27.5], ["Si", -0.866, 10.381, 27.49], ["Ti", 4.103, 0.203, 20.768], ["Ti", 3.121, 10.956, 20.449], ["N", -0.021, 7.641, 19.541], ["N", 1.535, 9.82, 20.757], ["N", 5.64, 5.774, 18.781], ["N", 1.18, 5.664, 20.698], ["N", 5.588, 3.061, 17.795], ["Ti", 0.987, 9.287, 18.953], ["N", 3.267, 6.81, 21.765], ["Ti", 1.701, 7.746, 20.942], ["Ti", -0.816, 5.714, 20.626], ["N", -0.682, 10.511, 19.269], ["N", 5.901, 1.165, 19.952], ["Ti", 1.955, 3.788, 20.542], ["Ti", 6.62, 1.013, 17.923], ["N", -3.713, 10.925, 18.731], ["N", 3.175, 1.924, 20.16], ["N", 0.603, 2.755, 19.248], ["N", 0.759, 0.39, 21.313], ["Ti", 4.428, 7.006, 19.774], ["N", -2.561, 8.49, 18.819], ["N", 6.115, 3.899, 20.596], ["Ti", 4.369, 4.726, 17.63], ["Ti", -0.469, 2.383, 20.949], ["N", 1.846, 10.488, 17.67], ["Ti", 1.596, 6.071, 18.724], ["Ti", -2.027, 10.238, 17.741], ["Ti", 4.0, 0.296, 17.564], ["Ti", -1.353, 8.816, 20.408], ["N", 2.155, 1.084, 17.588], ["Ti", 1.588, 0.977, 19.571], ["Ti", 1.978, 3.042, 17.707], ["Ti", -1.16, 7.159, 17.971], ["Ti", 3.496, 9.172, 17.859], ["N", -2.135, 7.207, 21.209], ["Ti", -0.696, 4.119, 18.354], ["N", 2.597, 7.773, 19.045], ["N", 2.984, 4.434, 18.943], ["N", 0.305, 5.732, 17.298], ["Ti", 4.819, 2.789, 19.654]]}, "run_times": ["r²SCAN relaxation of a bulk crystal, in our DFT code (3 atoms): 16 s on 16 vCPUs (AMD EPYC).", "r²SCAN relaxation of the bulk crystals on their common plane lattice, in our DFT code (3 atoms): 31 s on 16 vCPUs (AMD EPYC).", "melting and quenching of the film with the learned potentials PET-MAD-XS and PET-MAD (190 atoms): 1,213 s on 16 vCPUs (Intel Xeon).", "r²SCAN relaxation of the stack, in our DFT code, 3 runs (190 atoms): 736 to 1,261 s each on 32 vCPUs (Intel Xeon).", "r²SCAN single point, in our DFT code, 3 runs (190 atoms): 1,484 to 5,223 s each on 32 vCPUs (AMD EPYC, AMD EPYC 9755, Intel Xeon).", "search for the weakest rigid cut with the learned potentials PET-MAD-XS and PET-MAD, 3 runs (190 atoms): 121 to 161 s each on 16 vCPUs (AMD EPYC, Intel Xeon).", "r²SCAN single point, in our DFT code, 11 runs (114 to 115 atoms): 48 to 164 s each on one H100.", "r²SCAN single point, in our DFT code, 10 runs (75 to 76 atoms): 550 to 4,844 s each on 16 vCPUs (AMD EPYC, AMD EPYC 9R45, Intel Xeon).", "r²SCAN relaxation of one of the parted halves, in our DFT code, 3 runs (114 to 115 atoms): 19 to 26 s each on one H100.", "PBEsol relaxation of a bulk crystal, in our DFT code (3 atoms): 18 s on 16 vCPUs (AMD EPYC).", "PBEsol single point, in our DFT code, 5 runs (114 to 190 atoms): 31 to 66 s each on one H100.", "RPBE relaxation of a bulk crystal, in our DFT code (3 atoms): 26 s on 16 vCPUs (AMD EPYC).", "RPBE single point, in our DFT code, 5 runs (114 to 190 atoms): 35 to 61 s each on one H100.", "r²SCAN relaxation of one of the parted halves, in our DFT code, 3 runs (75 to 76 atoms): 102 to 353 s each on 16 vCPUs (AMD EPYC 9R45, Intel Xeon).", "PBEsol single point, in our DFT code, 4 runs (75 to 76 atoms): 238 to 999 s each on 16 vCPUs (AMD EPYC, Intel Xeon).", "RPBE single point, in our DFT code, 4 runs (75 to 76 atoms): 280 to 874 s each on 16 vCPUs (AMD EPYC, Intel Xeon).", "r²SCAN transmission in our DFT code, 3 runs (340 atoms): 133 to 378 s each on one H100.", "PBEsol transmission in our DFT code (340 atoms): 135 s on one H100.", "LAK transmission in our DFT code (340 atoms): 176 s on one H100.", "r²SCAN relaxation of one of the parted halves, in our DFT code (115 atoms): 509 s on 32 vCPUs (AMD EPYC 9755)."]}